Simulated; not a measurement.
{"formula": "LaYPt4", "space_group": "F-43m", "property": "plasma frequency and Fermi velocity", "method": {"name": "r²SCAN", "program": "The DFT code and BoltzTraP2 26.3.1", "known_error": "In our tests on 28 metals, its plasma frequencies missed the measured ones by 13% in the median and were mostly too high, most of all in the magnets Fe and FeSn, at 1.7 and 2.6 times the measured."}, "notes": ["BoltzTraP2 interpolated the bands from 413 irreducible k-points. The sums over the Fermi surface are at 300 K, without spin–orbit coupling. The plasma frequency is Drude's, unscreened. All electrons are taken to have one mean free path λ, which isn't calculated. Correlations that make electrons heavier are left out."], "values": {"plasma_frequency_eV": 2.98, "rms_fermi_velocity_1e5_m_per_s": 5.28, "resistivity_times_mean_free_path_1e-16_ohm_m2": 29.4}, "structure": {"cell": {"a": 7.739}, "sites": [["La", "4a", 0, 0, 0], ["Y", "4c", 0.25, 0.25, 0.25], ["Pt", "16e", 0.6245, 0.6245, 0.6245]], "relaxed_in": "r²SCAN", "starting_structure": "a calculated one from the Alexandria database"}, "ground_state": {"method": "r²SCAN", "program": "dft", "energy_above_hull_meV_per_atom": 41, "magnetic_order": "none"}, "notes_on_the_results": {"notes": ["On their own k-mesh, these sums have 0.24 states per eV and atom at the Fermi level."]}, "run_times": {"this_property": ["r²SCAN single point with band energies, 6 runs (6 atoms, 7×7×7 k-mesh): from 10 s (bands at 35 k-points) to 44 s (bands at 320 k-points) on 4 vCPUs (AMD EPYC), summing to 2.6 min.", "r²SCAN single point with band energies (6 atoms, 7×7×7 k-mesh, bands at 413 k-points): 10 s on 16 vCPUs (AMD EPYC).", "BoltzTraP2, band interpolation and Boltzmann transport, 4 runs (6 atoms, 7 bands): from 6 s (72 irreducible k-points) to 9 s (413 irreducible k-points) on 4 vCPUs (AMD EPYC), summing to 29 s.", "Together these used 15 vCPU-minutes."]}}